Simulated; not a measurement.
{"title": "First ligand exchange, on hydroxylated α-Al₂O₃(0001), with 15.3 bridging OH per nm²: Cu(hfac)₂ binds at O–H and loses hfac as Hhfac", "sort": "first ligand exchange", "process": "Steps of this sort occur in a precursor's half-cycle of atomic layer deposition. These molecules and this surface are one of many combinations that were calculated for comparison, and need not be a working process.", "equation": "O–H* + Cu(hfac)₂ → O–Cu(hfac)* + Hhfac", "notation": "A star marks what is bound to the surface. hfac is hexafluoroacetylacetonato.", "surface": "hydroxylated α-Al₂O₃(0001), with 15.3 bridging OH per nm²", "molecules": ["Cu(hfac)₂, bis(hexafluoroacetylacetonato)copper", "Hhfac, hexafluoroacetylacetone (enol)"], "series": [{"series": "on several surfaces: Cu(hfac)₂ binds at X–H and loses hfac as Hhfac", "what_changes": "the surface", "here": "hydroxylated α-Al₂O₃(0001), with 15.3 bridging OH per nm²"}, {"series": "on hydroxylated α-Al₂O₃(0001), with 15.3 bridging OH per nm²: M(hfac)₂ binds at O–H and loses hfac as Hhfac", "what_changes": "the central atom M", "here": "Cu"}, {"series": "on hydroxylated α-Al₂O₃(0001), with 15.3 bridging OH per nm²: CuL₂ binds at O–H and loses L as HL", "what_changes": "the ligand L", "here": "hfac"}, {"series": "on hydroxylated α-Al₂O₃(0001), with 15.3 bridging OH per nm²: a precursor of Cu binds at O–H and loses hfac as Hhfac", "what_changes": "the rest of the precursor", "here": "Cu(hfac)₂"}], "method": {"slab": "The slab was cut from the bulk crystal, with 4 Al–O₃–Al layers, of which the lowest is held. Each outer Al was replaced by three H. Its back is bare and relaxed. The cell has r²SCAN+rVV10's own lattice constants. For this record DFT relaxed all but the 35 held atoms of the slab's 154 (Al₄₉H₂₁O₈₄), in a periodic cell of 12.58 by 12.58 Å at 120° (1.37 nm²) that is 25 Å high.", "dft": "Plane-wave PAW DFT in our DFT code, with a cutoff of 570 eV (around which the plane waves fade out), the Γ point alone, Gaussian smearing of 0.01 eV and a dipole correction. Each gas is one molecule in a box, at the same cutoff. Structures were converged on r²SCAN+rVV10's own forces, to 0.03 eV/Å unless a doubt says otherwise, by our optimiser, in which a learned potential only chooses the next point. Each energy is then a single point with a search for lower electronic states, magnetic ones included. The values in HSE06-D3(BJ), rev-vdW-DF2, RPBE and ωB97M-V are such single points on r²SCAN+rVV10's structures, and not those methods' own minima or saddles. RPBE has no dispersion term, so can put a state that dispersion binds, as it does a large adsorbed molecule, far too high.", "search": "Paths were searched with the potential PET-MAD (PET-MAD-S 1.6, learned from r²SCAN without spin), with D3(BJ) added. From 28 choices of reacting atoms it relaxed 211 poses with the bonds half made, tried to climb from 32 of them to saddles, and drove the bonds from 20 other starts, and found 28 paths, repeats included. The choices were of these sorts: at an OH bonded to two Al, with that group's own hydrogen; at an OH bonded to two Al, with the proton of a neighbour, an OH bonded to two Al; at an OH bonded to two Al, with that group's own hydrogen, from a start that also touches an OH bonded to two Al. A second learned potential made 188 further searches for saddles and relaxed 200 poses of the adsorbed gas. The path that is given began as the second potential's proposal. 7 of the lowest paths were then tried in DFT. The record gives one that runs downhill from the gas if there is one, and otherwise the lowest, preferring those without side reactions. Each saddle has a negative curvature in DFT, and was followed down on both sides. A lower path, or another reaction altogether, may exist. Any barrier between the gas and the path's start wasn't searched for in DFT.", "zero_point_terms": "They are harmonic, from the vibrations of 11 atoms at and around the reacting bonds, with all the others held. Each is for r²SCAN+rVV10's own states, and needn't suit a method whose value is between others. None is given for a value whose free molecule isn't wholly among those atoms."}, "known_errors": ["This sort of step missed our check against measurements. Against 4 measured apparent activation energies, of silanes with silica's OH and of water with Al–CH₃, with zero-point terms added, r²SCAN+rVV10 was off by 0.27 eV on average (31% of their mean size), and too low in 2. On the same structures the error was 0.26 eV (30%) in HSE06-D3(BJ), 0.28 eV (33%) in rev-vdW-DF2, 0.48 eV (56%) in RPBE. Of 5 differences over 0.3 eV between those cases, r²SCAN+rVV10 had the right sign in 3, and was off by 0.45 eV (55%) on average. One reference was measured in supercritical CO₂, and one is our slope through two measured rates. No barrier of a metal precursor, or on a nitride, was checked. As a rough test of energies, one molecule's ligand exchanges in r²SCAN+rVV10 released this share of a whole cycle's measured heat, which includes the film's condensation: 72% for Al₂O₃.", "In 97 random steps of this kind, searched with one potential, a second search with twice the tries found a path more than 0.1 eV lower, or one with no barrier, in 16, where barriers averaged 0.9 eV. Three slower ones hadn't ended, and neither search can find a mechanism that wasn't among its routes.", "On our structures, mostly of non-metals, VASP's single points repeated 133 of r²SCAN+rVV10's barriers to 0.008 eV on average (1% of their mean size), and 159 reaction energies to 0.012 eV (1%). A finer k-mesh moved such values by under 0.01 eV on average (under 1%), and by 0.17 eV at most.", "Energies are electronic ones, extrapolated to no smearing, with no zero-point, thermal or entropy terms and no spin–orbit coupling. They hold for this slab and coverage, and the slab's size wasn't varied for this case."], "doubts": ["Some of these results are doubtful; see the notes after them."], "reacting_bonds": {"site_and_mechanism": "at an OH bonded to two Al, with that group's own hydrogen", "bonds_to_form": ["H151–O175", "Cu155–O128"], "bonds_to_break": ["O128–H151"], "bonds_free_to_break_or_stay": ["Cu155–O175", "Cu155–O182"]}, "outcome": "Two saddles were found on the path. The path's largest rise is from the path's start to the products apart.", "values": [{"quantity": "barrier", "definition": "The energy of saddle 2 less that of the path's start. It's the path's largest rise from a minimum to a later saddle.", "eV": {"r²SCAN+rVV10": 1.27, "HSE06-D3(BJ)": 1.22, "rev-vdW-DF2": 1.23, "RPBE": 1.25, "ωB97M-V": 1.28}, "agreement": "The slab's 4 methods with dispersion span 0.06 eV, or 5% of r²SCAN+rVV10's value.", "zero_point_term_to_add_eV": {"r²SCAN+rVV10": -0.04}}, {"quantity": "saddle's energy from the gas", "definition": "The energy of saddle 2 less that of the reactants apart. It's negative where the saddle lies below the gas's level.", "eV": {"r²SCAN+rVV10": -0.74, "HSE06-D3(BJ)": -0.72, "rev-vdW-DF2": -0.39, "RPBE": 1.94, "ωB97M-V": -0.85}, "agreement": "The slab's 4 methods with dispersion agree on the sign, and span 0.46 eV, or 62% of r²SCAN+rVV10's value. RPBE, without dispersion, has the opposite sign to r²SCAN+rVV10."}, {"quantity": "reverse barrier", "definition": "The energy of saddle 2 less that of the path's end. It's the largest such rise on the way back from the path's end.", "eV": {"r²SCAN+rVV10": 0.12, "HSE06-D3(BJ)": 0.11, "rev-vdW-DF2": 0.14, "RPBE": 0.25, "ωB97M-V": 0.1}, "agreement": "The slab's 4 methods with dispersion span 0.04 eV, or 33% of r²SCAN+rVV10's value.", "zero_point_term_to_add_eV": {"r²SCAN+rVV10": -0.04}}, {"quantity": "largest rise", "definition": "Each method's own largest rise from one state to a later one, between the reactants and the products, among the states that it calculated. In r²SCAN+rVV10 it's from the path's start to the products apart.", "eV": {"r²SCAN+rVV10": 2.31, "HSE06-D3(BJ)": 2.12, "rev-vdW-DF2": 2.03, "RPBE": 1.94, "ωB97M-V": 2.38}, "agreement": "The slab's 4 methods with dispersion span 0.35 eV, or 15% of r²SCAN+rVV10's value."}, {"quantity": "adsorption energy", "definition": "The energy of the path's start less that of the reactants apart. It's negative where the gas binds, before it reacts. Only places near the reacting sites were searched.", "eV": {"r²SCAN+rVV10": -2.02, "HSE06-D3(BJ)": -1.94, "rev-vdW-DF2": -1.62, "RPBE": 0.69, "ωB97M-V": -2.13}, "agreement": "The slab's 4 methods with dispersion agree on the sign, and span 0.51 eV, or 25% of r²SCAN+rVV10's value. RPBE, without dispersion, has the opposite sign to r²SCAN+rVV10."}, {"quantity": "reaction energy", "definition": "The energy of the products apart less that of the reactants apart. It's negative where the step releases energy. The surface after was relaxed from this path's end, and may not be in its lowest form.", "eV": {"r²SCAN+rVV10": 0.29, "HSE06-D3(BJ)": 0.19, "rev-vdW-DF2": 0.42, "RPBE": 1.35, "ωB97M-V": 0.26}, "agreement": "The slab's 4 methods with dispersion agree on the sign, and span 0.23 eV, or 79% of r²SCAN+rVV10's value. RPBE, without dispersion, has the same sign as r²SCAN+rVV10."}, {"quantity": "reaction energy to the lowest product found", "definition": "The same equation's energy, to the lowest product of a separate search over sites and conformers, which a learned potential proposed and DFT relaxed. No path to that product was calculated. This case's series take this value. Its route or site, before it relaxed: at an OH bonded to two Al, with that group's own hydrogen. In it O128 is bonded to Al109, Cu155 and Al100; Cu155 is bonded to O128, O161, O116, O168 and O124.", "eV": {"r²SCAN+rVV10": -0.13, "HSE06-D3(BJ)": -0.27, "rev-vdW-DF2": 0.06, "RPBE": 1.22, "ωB97M-V": -0.27}, "agreement": "The slab's 4 methods with dispersion disagree on the sign, and span 0.33 eV, or 254% of r²SCAN+rVV10's value. RPBE, without dispersion, has the opposite sign to r²SCAN+rVV10."}, {"quantity": "reaction energy before anything leaves", "definition": "The energy of the path's end less that of the reactants apart.", "eV": {"r²SCAN+rVV10": -0.87, "HSE06-D3(BJ)": -0.82, "rev-vdW-DF2": -0.53, "RPBE": 1.69, "ωB97M-V": -0.95}, "agreement": "The slab's 4 methods with dispersion agree on the sign, and span 0.42 eV, or 48% of r²SCAN+rVV10's value. RPBE, without dispersion, has the opposite sign to r²SCAN+rVV10."}, {"quantity": "desorption energy of what leaves", "definition": "The energy of the products apart less that of the path's end. It includes the surface's relaxation afterwards, and no barrier to it was searched for.", "eV": {"r²SCAN+rVV10": 1.16, "HSE06-D3(BJ)": 1.01, "rev-vdW-DF2": 0.95, "RPBE": -0.34, "ωB97M-V": 1.21}, "agreement": "The slab's 4 methods with dispersion agree on the sign, and span 0.26 eV, or 22% of r²SCAN+rVV10's value. RPBE, without dispersion, has the opposite sign to r²SCAN+rVV10."}], "notes": ["No rate is given, since the barrier or the vibrations that were calculated don't support one."], "states": {"about": "All of these are r²SCAN+rVV10's, unless a key names another method. An atom's number is its place in the cell, and a bonded neighbour is any atom within about 1.3 times the sum of the covalent radii, which at a saddle can be a mere contact. Energies count from the surface before the step, with any arriving gas far away. An imaginary wavenumber is from DFT's curvature along a direction that the optimiser's model gave, so its size is a lower limit. Stiff vibrations are the harmonic ones above 1300 cm⁻¹, of the atoms around the reacting bonds alone. Atoms' moments are Hirshfeld's. A slab's gap and edges are those of the whole thin slab at its k-points, surface states and underside included, so they aren't the material's own. Where a molecule has no bound empty level, its LUMO is a state of its box. The dipole is the whole cell's, and is positive where its positive end is on top.", "in_order": [{"state": "the surface before the step", "is": "a minimum", "lengths_Å": {"O128–H151": 0.97}, "stiff_vibrations_per_cm": [3614], "bonded_neighbours_Å": {"O128": "H151 0.97, Al109 1.82, Al100 1.93", "H151": "O128 0.97"}, "bader_charges_e": {"O128": -1.5, "H151": 0.62}, "gap_eV": {"r²SCAN+rVV10": 5.0, "HSE06-D3(BJ)": 5.69}, "band_edges_from_the_vacuum_eV": {"r²SCAN+rVV10": {"highest_filled": -5.57, "lowest_empty": -0.57}, "HSE06-D3(BJ)": {"highest_filled": -6.32, "lowest_empty": -0.63}}, "dipole_e_Å": 0.84}, {"state": "the arriving gas", "is": "a molecule of CuC₁₀H₂O₄F₁₂", "lengths_Å": {"Cu155–O175": 1.91, "Cu155–O182": 1.91}, "stiff_vibrations_per_cm": [1476, 1612], "bonded_neighbours_Å": {"Cu155": "O168 1.91, O175 1.91, O161 1.91, O182 1.91", "O175": "C174 1.26, Cu155 1.91", "O182": "C177 1.26, Cu155 1.91"}, "bader_charges_e": {"Cu155": 1.24, "O175": -1.15, "O182": -1.15}, "moments_muB": {"molecule": 1.0, "Cu155": 0.63}, "homo_lumo_gap_eV": {"r²SCAN+rVV10": 1.88, "HSE06-D3(BJ)": 4.08}}, {"state": "the path's start", "is": "a minimum", "energy_eV": -2.02, "lengths_Å": {"H151–O175": 2.82, "Cu155–O128": 2.29, "O128–H151": 0.97, "Cu155–O175": 1.95, "Cu155–O182": 1.95}, "stiff_vibrations_per_cm": [1465, 1612, 3608], "bonded_neighbours_Å": {"O128": "H151 0.97, Al109 1.86, Al100 2.04", "H151": "O128 0.97", "Cu155": "O182 1.95, O175 1.95, O161 1.95, O168 1.95", "O175": "C174 1.26, Cu155 1.95", "O182": "C177 1.26, Cu155 1.95"}, "bader_charges_e": {"O128": -1.45, "H151": 0.59, "Cu155": 1.27, "O175": -1.16, "O182": -1.17, "sum over the atoms from the gas": -0.08}, "moments_muB": {"cell": 1.0, "Cu155": 0.67}, "gap_eV": {"r²SCAN+rVV10": 1.24, "HSE06-D3(BJ)": 3.15}, "dipole_e_Å": 0.47}, {"state": "saddle 1", "is": "a saddle", "energy_eV": -1.46, "lengths_Å": {"H151–O175": 1.93, "Cu155–O128": 1.94, "O128–H151": 0.97, "Cu155–O175": 2.97, "Cu155–O182": 2.1}, "angles_deg": {"O128–H151–O175": 136, "Cu155–O175–H151": 54, "H151–O128–Cu155": 107, "O175–Cu155–O128": 63, "O182–Cu155–O128": 94}, "imaginary_wavenumber_per_cm": 25, "stiff_vibrations_per_cm": [1497, 1672, 3650], "bonded_neighbours_Å": {"O128": "H151 0.97, Al109 1.86, Al100 2.07, Cu155 1.94", "H151": "O128 0.97", "Cu155": "O168 1.90, O128 1.94, O161 2.05, O182 2.10, O121 2.21", "O175": "C174 1.23", "O182": "C177 1.27, Cu155 2.10"}, "bader_charges_e": {"O128": -1.41, "H151": 0.63, "Cu155": 1.31, "O175": -1.2, "O182": -1.23}, "moments_muB": {"cell": 1.0, "Cu155": 0.7}, "gap_eV": {"r²SCAN+rVV10": 1.4, "HSE06-D3(BJ)": 3.21}, "dipole_e_Å": -0.12, "other_bonds_since_the_reactants": "O121–Cu155 formed"}, {"state": "intermediate 1", "is": "a minimum", "energy_eV": -1.47, "lengths_Å": {"H151–O175": 1.8, "Cu155–O128": 1.97, "O128–H151": 0.98, "Cu155–O175": 3.21, "Cu155–O182": 2.21}, "other_bonds_since_the_reactants": "O121–Cu155 formed"}, {"state": "saddle 2", "is": "a saddle", "energy_eV": -0.74, "lengths_Å": {"H151–O175": 1.01, "Cu155–O128": 1.9, "O128–H151": 1.82, "Cu155–O175": 3.36, "Cu155–O182": 2.92}, "angles_deg": {"O128–H151–O175": 152, "Cu155–O175–H151": 32, "H151–O128–Cu155": 87, "O175–Cu155–O128": 55, "O182–Cu155–O128": 79}, "imaginary_wavenumber_per_cm": 36, "stiff_vibrations_per_cm": [1331, 1473, 1666, 2964], "bonded_neighbours_Å": {"O128": "Al109 1.83, Al100 1.96, Cu155 1.90", "H151": "O175 1.01", "Cu155": "O128 1.90, O168 1.94, O121 1.96, O161 1.99", "O175": "H151 1.01, C174 1.30", "O182": "C177 1.23"}, "bader_charges_e": {"O128": -1.47, "H151": 0.67, "Cu155": 1.23, "O175": -1.19, "O182": -1.19}, "moments_muB": {"cell": 1.0, "Cu155": 0.65, "O128": 0.13}, "gap_eV": {"r²SCAN+rVV10": 1.86, "HSE06-D3(BJ)": 3.66}, "dipole_e_Å": 0.18, "other_bonds_since_the_reactants": "O121–Cu155 formed"}, {"state": "the path's end", "is": "a minimum", "energy_eV": -0.87, "lengths_Å": {"H151–O175": 1.0, "Cu155–O128": 1.87, "O128–H151": 2.88, "Cu155–O175": 3.94, "Cu155–O182": 3.17}, "stiff_vibrations_per_cm": [1398, 1492, 1646, 3111], "bonded_neighbours_Å": {"O128": "Al109 1.80, Al100 1.89, Cu155 1.87", "H151": "O175 1.00", "Cu155": "O128 1.87, O168 1.93, O121 1.96, O161 1.99", "O175": "H151 1.00, C174 1.30", "O182": "C177 1.24"}, "bader_charges_e": {"O128": -1.47, "H151": 0.66, "Cu155": 1.22, "O175": -1.17, "O182": -1.18}, "moments_muB": {"cell": 1.0, "Cu155": 0.63, "O128": 0.14}, "gap_eV": {"r²SCAN+rVV10": 1.75, "HSE06-D3(BJ)": 3.37}, "dipole_e_Å": 0.33, "other_bonds_since_the_reactants": "O121–Cu155 formed"}, {"state": "the surface after the step", "is": "a minimum", "lengths_Å": {"Cu155–O128": 1.87}, "bonded_neighbours_Å": {"O128": "Al109 1.80, Al100 1.89, Cu155 1.87", "Cu155": "O128 1.87, O168 1.94, O121 1.96, O161 1.99"}, "bader_charges_e": {"O128": -1.47, "Cu155": 1.21}, "moments_muB": {"cell": 1.0, "Cu155": 0.63, "O128": 0.14}, "gap_eV": {"r²SCAN+rVV10": 1.78, "HSE06-D3(BJ)": 3.44}, "band_edges_from_the_vacuum_eV": {"r²SCAN+rVV10": {"highest_filled": -5.77, "lowest_empty": -4.0}, "HSE06-D3(BJ)": {"highest_filled": -6.78, "lowest_empty": -3.35}}, "dipole_e_Å": 0.31, "other_bonds_since_the_reactants": "O121–Cu155 formed"}, {"state": "the leaving gas", "is": "a molecule of C₅H₂O₂F₆", "lengths_Å": {"H151–O175": 1.01}, "stiff_vibrations_per_cm": [1388, 1543, 1664, 2890], "bonded_neighbours_Å": {"H151": "O175 1.01", "O175": "H151 1.01, C174 1.31", "O182": "C177 1.23"}, "bader_charges_e": {"H151": 0.65, "O175": -1.16, "O182": -1.15}, "homo_lumo_gap_eV": {"r²SCAN+rVV10": 3.76, "HSE06-D3(BJ)": 4.67}}]}, "structures": {"about": "Positions in Å of the reacting groups and the atoms that hold them, with the vacuum along +z. The slab is periodic in its plane, so two bonded atoms may be printed a cell apart. The minima and saddles are r²SCAN+rVV10's.", "the path's start": "Al100 1.78 5.18 11.39; Al109 3.57 3.08 11.71; O121 0.62 4.22 12.57; O128 3.21 4.59 12.72; H151 4.06 5.05 12.60; Cu155 3.26 4.62 15.01; F156 5.24 1.00 17.31; C157 4.86 0.82 16.03; F158 4.40 -0.43 15.91; F159 5.95 0.94 15.27; C160 3.80 1.87 15.67; O161 4.28 2.98 15.32; C162 2.46 1.53 15.82; C163 1.45 2.47 15.62; C164 0.02 2.02 15.96; F165 -0.16 2.09 17.29; F166 -0.90 2.81 15.39; F167 -0.21 0.76 15.58; O168 1.57 3.67 15.27; H169 2.20 0.53 16.13; F170 6.74 8.47 15.56; C171 6.52 7.19 15.89; F172 6.74 7.08 17.22; F173 7.41 6.43 15.27; C174 5.07 6.76 15.59; O175 4.95 5.56 15.23; C176 4.07 7.70 15.83; C177 2.74 7.37 15.65; C178 1.68 8.43 16.01; F179 2.12 9.68 15.81; F180 1.37 8.31 17.31; F181 0.56 8.26 15.31; O182 2.25 6.26 15.29; H183 4.34 8.70 16.13", "saddle 1": "Al100 1.77 5.23 11.36; Al109 3.60 3.07 11.67; O121 0.59 4.34 12.72; O128 3.12 4.50 12.76; H151 3.87 4.98 13.15; Cu155 2.10 3.74 14.22; F156 4.53 0.60 17.32; C157 4.27 0.46 16.01; F158 3.98 -0.83 15.79; F159 5.39 0.75 15.33; C160 3.11 1.39 15.60; O161 3.45 2.50 15.14; C162 1.81 0.91 15.78; C163 0.70 1.73 15.58; C164 -0.68 1.16 15.95; F165 -0.82 1.12 17.29; F166 -1.68 1.90 15.46; F167 -0.83 -0.09 15.50; O168 0.67 2.92 15.17; H169 1.66 -0.09 16.17; F170 5.98 8.14 15.69; C171 5.92 6.83 16.02; F172 6.13 6.74 17.34; F173 6.94 6.21 15.41; C174 4.56 6.20 15.63; O175 4.60 5.19 14.93; C176 3.43 6.88 16.13; C177 2.12 6.53 15.83; C178 0.99 7.39 16.41; F179 1.41 8.44 17.13; F180 0.18 6.66 17.18; F181 0.24 7.89 15.39; O182 1.68 5.59 15.10; H183 3.59 7.74 16.76", "saddle 2": "Al100 1.82 5.23 11.41; Al109 3.59 3.17 11.74; O121 0.52 4.40 12.83; O128 3.06 4.58 12.78; H151 3.90 5.30 14.23; Cu155 1.91 3.70 14.01; F156 4.79 1.65 17.37; C157 4.42 1.11 16.20; F158 4.27 -0.21 16.39; F159 5.42 1.29 15.33; C160 3.13 1.78 15.70; O161 3.32 2.91 15.17; C162 1.92 1.12 15.90; C163 0.70 1.76 15.61; C164 -0.58 1.00 16.00; F165 -0.70 0.91 17.33; F166 -1.68 1.60 15.53; F167 -0.55 -0.26 15.52; O168 0.53 2.89 15.11; H169 1.91 0.14 16.35; F170 6.74 7.91 15.98; C171 6.32 6.64 15.97; F172 6.40 6.17 17.23; F173 7.17 5.92 15.23; C174 4.88 6.52 15.46; O175 4.68 5.39 14.86; C176 4.01 7.52 15.76; C177 2.61 7.37 15.58; C178 1.75 8.58 16.04; F179 2.34 9.75 15.80; F180 1.53 8.50 17.37; F181 0.55 8.58 15.44; O182 2.02 6.37 15.18; H183 4.39 8.42 16.21", "the path's end": "Al100 1.84 5.22 11.39; Al109 3.59 3.16 11.72; O121 0.53 4.40 12.81; O128 3.07 4.60 12.67; H151 4.18 5.73 15.08; Cu155 2.00 3.81 13.97; F156 5.16 2.40 17.31; C157 4.68 1.60 16.35; F158 4.57 0.37 16.86; F159 5.59 1.55 15.36; C160 3.35 2.15 15.82; O161 3.47 3.22 15.17; C162 2.17 1.45 16.10; C163 0.92 1.97 15.75; C164 -0.31 1.11 16.10; F165 -0.34 0.80 17.41; F166 -1.45 1.72 15.79; F167 -0.26 -0.05 15.41; O168 0.68 3.04 15.15; H169 2.23 0.52 16.64; F170 7.36 8.40 15.62; C171 6.94 7.17 15.92; F172 7.13 6.98 17.24; F173 7.70 6.28 15.28; C174 5.47 6.98 15.59; O175 5.17 5.76 15.25; C176 4.57 8.00 15.75; C177 3.19 7.72 15.56; C178 2.20 8.85 15.88; F179 2.65 10.05 15.48; F180 2.04 8.91 17.22; F181 1.00 8.64 15.34; O182 2.73 6.61 15.24; H183 4.90 8.98 16.05"}, "notes_on_the_results": {"doubts": ["In saddle 2 the molecule comes within 2.7 Å of its periodic image, so the values are those of a crowded layer."]}, "run_times": ["search for the step's paths with the learned potential PET-MAD and D3(BJ) (183 atoms): 6,785 s on 16 vCPUs (Intel Xeon).", "first guesses at the step's saddles with the learned potential PET-MAD and D3(BJ) (183 atoms): 817 s on 16 vCPUs (AMD EPYC).", "searches for saddles and their ends with a learned potential, and not DFT, 3 runs (183 atoms): 55 to 643 s each on one shared H100.", "turning groups about their bonds, with no energies: 4 s on 4 vCPUs (AMD EPYC).", "relaxations with a learned potential, and not DFT, 2 runs (168 to 183 atoms): 52 to 81 s each on one shared H100.", "checks of the proposed structures with the learned potential PET-MAD and D3(BJ), 2 runs (183 atoms): 150 to 523 s each on 8 vCPUs (AMD EPYC).", "r²SCAN+rVV10 relaxation in our DFT code, with the learned potential PET-MAD choosing the steps, 11 runs (154 to 183 atoms): 36 to 795 s each on 16 vCPUs (AMD EPYC, Intel Xeon).", "r²SCAN+rVV10 single point in our DFT code, with a search for lower electronic states, 16 runs (154 to 183 atoms): 58 to 310 s each on 16 vCPUs (AMD EPYC, Intel Xeon).", "r²SCAN+rVV10 relaxation of a molecule in our DFT code, with the learned potential PET-MAD choosing the steps (29 atoms): 116 s on 16 vCPUs (AMD EPYC).", "r²SCAN+rVV10 single point of a molecule in our DFT code, with a search for lower electronic states (29 atoms): 62 s on 16 vCPUs (AMD EPYC).", "r²SCAN+rVV10 search for saddles and their ends in our DFT code, with the learned potential PET-MAD choosing the steps, 3 runs (183 atoms): 550 to 8,272 s each on 16 vCPUs (Intel Xeon).", "search for the lowest product with the learned potential PET-MAD and D3(BJ) (183 atoms): 1,339 s on 16 vCPUs (AMD EPYC).", "r²SCAN+rVV10 relaxation of a molecule in our DFT code, with the learned potential PET-MAD choosing the steps, 2 runs (15 atoms): 29 to 47 s each on 8 vCPUs (AMD EPYC).", "r²SCAN+rVV10 single point of a molecule in our DFT code, with a search for lower electronic states, 2 runs (15 atoms): 30 to 74 s each on 8 vCPUs (AMD EPYC, AMD EPYC 9755).", "rev-vdW-DF2 single point in our DFT code, with a search for lower electronic states, 2 runs (154 to 168 atoms): 59 to 179 s each on 16 vCPUs (AMD EPYC, Intel Xeon).", "RPBE single point in our DFT code, with a search for lower electronic states, 2 runs (154 to 168 atoms): 33 to 50 s each on 16 vCPUs (AMD EPYC).", "HSE06-D3(BJ) single point in our DFT code, with a search for lower electronic states (168 atoms): 20 s on one H100.", "ωB97M-V single point in our DFT code, with a search for lower electronic states (168 atoms): 38 s on one H100.", "rev-vdW-DF2 single point of a molecule in our DFT code, with a search for lower electronic states (29 atoms): 98 s on 16 vCPUs (Intel Xeon).", "RPBE single point of a molecule in our DFT code, with a search for lower electronic states (29 atoms): 35 s on 16 vCPUs (AMD EPYC).", "HSE06-D3(BJ) single point of a molecule in our DFT code, with a search for lower electronic states, 2 runs (15 to 29 atoms): 13 s each on one H100.", "ωB97M-V single point of a molecule in our DFT code, with a search for lower electronic states, 2 runs (15 to 29 atoms): 16 to 37 s each on one H100.", "rev-vdW-DF2 single point of a molecule in our DFT code, with a search for lower electronic states (15 atoms): 34 s on 8 vCPUs (AMD EPYC 9755).", "RPBE single point of a molecule in our DFT code, with a search for lower electronic states (15 atoms): 21 s on 8 vCPUs (AMD EPYC 9755).", "HSE06-D3(BJ) single point in our DFT code, with a search for lower electronic states (154 atoms): 13 s on one H200.", "ωB97M-V single point in our DFT code, with a search for lower electronic states (154 atoms): 21 s on one H200.", "rev-vdW-DF2 single points on 5 structures in our DFT code, with a search for lower electronic states (183 atoms): 760 s on 16 vCPUs (Intel Xeon).", "RPBE single points on 5 structures in our DFT code, with a search for lower electronic states (183 atoms): 697 s on 16 vCPUs (Intel Xeon).", "HSE06-D3(BJ) single points on 5 structures in our DFT code, with a search for lower electronic states (183 atoms): 79 s on one H100.", "ωB97M-V single points on 5 structures in our DFT code, with a search for lower electronic states (183 atoms): 195 s on one H100.", "r²SCAN+rVV10 force constants by finite differences in our DFT code, 7 runs (29 to 183 atoms): 170 to 3,301 s each on 16 vCPUs (AMD EPYC, Intel Xeon).", "r²SCAN+rVV10 force constants by finite differences in our DFT code (15 atoms): 220 s on 8 vCPUs (AMD EPYC 9755)."]}